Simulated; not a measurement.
{"material": "amorphous SiO₂/largely crystalline HfO₂ with an oxide layer of 50% La and 50% Na", "family": "dipole layers between amorphous silica and largely crystalline hafnia", "design": {"dopant": "Na", "codopant": "La", "share": 50}, "added_cations_1e14_per_cm2": {"La": 3.63, "Na": 3.63}, "method": "Learned potentials made this structure. NEP89 quenched the two films, and PET-MAD relaxed them, and then, with every mass set to 25 u, melted the middle of the stack at 5000 K, held it at 3200 K for 4.5 ps, cooled it to 1400 K in 9 ps and then to 100 K, and relaxed it. r²SCAN at 500 eV (PAW, Γ point, dipole correction) then relaxed it for up to 12 steps, towards 0.12 eV/Å. Atoms tagged 0 stayed where the potentials put them, and those tagged 2 moved as one body. The undoped stacks' and crystalline oxides' values were calculated beforehand in the DFT code, with the same PAW files. A threshold shift is the vacuum step of a blank, which is the same stack with a layer of HfO₂, less this stack's.", "check_against_measurements": "This method missed its check: for six elements, differences between mean shifts were 0.32 V off, where 0.25 was allowed and predicting no change gives 0.44. That supports a large change's direction, and not its size. The other quantities are unchecked. No measured shift was compared for Na.", "limits": "There is no silicon channel, gate metal or fixed charge, and the layer was put at the interface by hand. The potentials have no explicit long-range electrostatics. PET-MAD's energies favour large dipoles more than r²SCAN's do, so it probably exaggerates differences between layers. The slab's free faces can set its gap. The melt's height is fixed by an assumed volume for each oxide, which the added thickness mostly repeats.", "note": "This is one small glass. Its step scatters from glass to glass by 0.6 to 1.2 V, depending on the layer, so only the mean of many is a prediction. A state's shares are as the DFT code divides it among the atoms, and another division would give other shares.", "zero_of_the_shifts": "The blank only adds HfO₂ to HfO₂, which should shift nothing, yet its vacuum step lies 0.26 ± 0.05 V from that of the stack with no layer, for an unknown cause. So the zero of these shifts is unsure by about that much, and those from the blank were mostly more negative than the measured ones.", "threshold_shift_of_all_cells_V": {"mean": -1.167, "standard_error": 0.083, "cells": 125, "mean_from_the_stack_with_no_layer": -0.897}, "r2SCAN": {"vacuum_step_hafnia_less_silica_eV": 0.213, "slab_gap_eV": 3.896, "highest_filled_state_shares": {"Si": 0.0, "O": 0.94, "Hf": 0.05, "Na": 0.0, "La": 0.0}, "lowest_empty_state_shares": {"Si": 0.2, "O": 0.66, "Hf": 0.03, "Na": 0.06, "La": 0.04}, "threshold_shift_V": -1.586, "largest_force_left_eV_per_angstrom": 0.063, "dopants": {"La": {"effective_coordination_number": 5.12, "oxygen_bond_angstrom": 2.428, "share_of_its_oxygens_on_Si": 0.39, "share_of_its_oxygens_on_Hf": 0.65}, "Na": {"effective_coordination_number": 3.71, "oxygen_bond_angstrom": 2.378, "share_of_its_oxygens_on_Si": 0.44, "share_of_its_oxygens_on_Hf": 0.62}}, "Si_O_Si_bridges": 44, "oxygens_on_one_Si": 8, "O_O_bonds": 0}, "structure_from_the_learned_potentials": {"cell_angstrom": [10.5, 10.5, 29.0], "elements": "Si Si Si O Si O Si O O O O Si Si Si Si O O Si O Si Si O O Si O Si O O Si O O Si O Si O Si Si O Si Si Si O O O O O O O O Si O O O O Si O O O O O O O O O O O O O O O O O O Hf Hf O O O O O O O O O Hf O O O O O O O O Hf O O O Hf O Hf O O Hf O Hf Hf Hf O O O Hf O O Hf Hf O O Hf O O Hf Hf O O O Hf Hf O O Hf Hf O Hf O O O O Hf Hf O O Hf O O Na Na La La O O O O O La Na O Na O O La", "tags": "1011110001110111010111011010011010000100011100000101010010010000010101112111121121112221222121112212112211222222221122221121211112112121121212211111111111111111", "positions_angstrom": [[6.774, 5.792, 14.432], [4.583, 10.281, 6.311], [4.55, 6.196, 10.769], [0.327, 8.971, 10.15], [8.898, 6.354, 12.376], [8.354, 3.881, 10.25], [7.96, 3.932, 8.697], [3.571, 0.845, 5.554], [2.392, 4.998, 7.816], [2.431, 3.618, 13.136], [5.773, 6.898, 9.852], [1.281, 6.862, 13.06], [2.43, 1.911, 6.07], [3.458, 0.533, 11.486], [4.188, 3.216, 10.525], [2.98, 0.6, 9.931], [4.439, 0.126, 7.914], [1.688, 4.041, 11.797], [9.932, 1.533, 7.57], [9.199, 3.46, 11.557], [8.619, 0.507, 11.544], [4.508, 6.8, 12.214], [4.771, 2.489, 9.092], [0.813, 9.583, 11.603], [4.996, 4.577, 10.815], [3.667, 1.329, 8.716], [3.216, 6.42, 9.856], [2.744, 3.464, 5.642], [8.448, 7.494, 6.868], [7.441, 6.665, 13.029], [1.912, 0.255, 12.056], [3.612, 7.319, 6.598], [1.363, 5.654, 11.981], [7.721, 10.218, 6.13], [0.664, 5.128, 5.95], [2.115, 6.365, 8.647], [6.062, 6.389, 8.337], [9.97, 10.299, 12.225], [2.249, 4.91, 6.191], [8.604, 1.15, 8.423], [9.87, 1.815, 5.966], [2.618, 3.665, 10.487], [9.142, 7.008, 10.876], [9.001, 4.734, 12.534], [9.361, 3.34, 5.628], [0.924, 1.578, 5.501], [7.606, 2.42, 8.238], [9.434, 7.773, 8.146], [8.337, 8.736, 5.828], [10.101, 7.578, 9.632], [4.711, 6.505, 7.477], [4.458, 9.86, 11.781], [7.852, 10.403, 7.742], [7.323, 10.157, 11.796], [9.651, 4.77, 6.372], [9.295, 4.494, 7.945], [0.679, 6.421, 9.345], [6.132, 10.405, 5.785], [3.072, 6.178, 5.542], [8.564, 2.072, 12.148], [4.128, 8.732, 6.012], [7.008, 7.414, 7.562], [8.808, 6.131, 6.038], [6.715, 4.896, 8.326], [2.352, 7.602, 7.608], [1.434, 8.322, 12.383], [8.712, 0.802, 5.386], [8.068, 5.881, 15.412], [2.51, 1.845, 7.698], [8.944, 0.784, 9.95], [10.096, 6.934, 13.389], [0.288, 3.28, 11.408], [8.509, 1.655, 23.54], [2.922, 6.723, 19.44], [9.632, 7.196, 15.621], [2.835, 6.56, 17.28], [9.664, 1.682, 19.88], [8.478, 3.406, 21.586], [2.74, 3.681, 18.5], [4.806, 8.694, 19.939], [0.824, 8.641, 23.614], [2.136, 8.558, 19.53], [10.256, 7.055, 17.497], [0.291, 5.558, 15.592], [4.633, 5.143, 22.07], [8.512, 8.647, 23.55], [8.476, 10.394, 21.594], [6.117, 0.351, 14.789], [5.753, 3.397, 21.774], [3.263, 1.648, 23.552], [8.482, 6.905, 21.584], [4.614, 1.447, 19.966], [0.508, 6.9, 21.784], [1.072, 5.05, 17.354], [1.188, 5.903, 19.317], [9.225, 5.178, 20.001], [3.264, 8.638, 23.54], [7.222, 6.896, 23.166], [2.087, 3.763, 16.085], [9.889, 5.151, 22.071], [6.152, 10.254, 17.348], [0.814, 8.707, 15.497], [7.217, 3.401, 23.166], [3.23, 6.877, 21.592], [9.611, 7.062, 19.328], [3.368, 10.092, 19.416], [9.889, 8.646, 22.083], [3.223, 10.4, 21.595], [3.224, 3.388, 21.586], [3.262, 5.134, 23.546], [9.889, 1.649, 22.078], [0.822, 1.649, 23.608], [0.819, 5.149, 23.604], [7.22, 10.398, 23.174], [4.574, 0.244, 16.102], [8.412, 8.834, 15.252], [0.501, 3.399, 21.788], [1.974, 10.395, 23.183], [6.073, 8.644, 23.598], [0.502, 10.396, 21.8], [4.64, 3.225, 19.085], [2.638, 8.139, 15.998], [6.068, 5.148, 23.595], [3.982, 9.106, 14.919], [8.509, 5.155, 23.537], [8.702, 3.418, 19.312], [2.306, 2.112, 17.224], [9.915, 8.959, 19.913], [9.988, 3.823, 17.808], [1.972, 6.891, 23.177], [0.003, 0.215, 18.833], [1.919, 0.956, 19.066], [4.632, 1.648, 22.076], [7.797, 7.551, 18.823], [6.07, 1.654, 23.599], [6.759, 3.535, 18.864], [2.806, 1.133, 15.449], [4.64, 8.642, 22.073], [7.795, 0.002, 16.027], [5.748, 10.398, 21.789], [4.38, 1.99, 17.353], [1.973, 3.395, 23.175], [5.754, 6.893, 21.775], [4.48, 5.24, 19.869], [6.582, 5.959, 19.629], [9.145, 3.77, 15.579], [3.728, 4.77, 14.593], [5.69, 8.645, 13.345], [4.249, 2.005, 11.671], [8.748, 10.448, 17.859], [0.572, 0.96, 16.989], [8.941, 1.348, 15.143], [2.332, 6.748, 14.278], [0.572, 0.5, 14.757], [6.586, 2.143, 13.45], [6.196, 4.307, 14.17], [6.004, 9.486, 9.948], [5.504, 6.693, 14.843], [3.362, 9.577, 17.379], [7.089, 9.605, 19.407]]}, "structure_after_r2SCAN": {"cell_angstrom": [10.5, 10.5, 29.0], "elements": "Si Si Si O Si O Si O O O O Si Si Si Si O O Si O Si Si O O Si O Si O O Si O O Si O Si O Si Si O Si Si Si O O O O O O O O Si O O O O Si O O O O O O O O O O O O O O O O O O Hf Hf O O O O O O O O O Hf O O O O O O O O Hf O O O Hf O Hf O O Hf O Hf Hf Hf O O O Hf O O Hf Hf O O Hf O O Hf Hf O O O Hf Hf O O Hf Hf O Hf O O O O Hf Hf O O Hf O O Na Na La La O O O O O La Na O Na O O La", "tags": "1011110001110111010111011010011010000100011100000101010010010000010101112111121121112221222121112212112211222222221122221121211112112121121212211111111111111111", "positions_angstrom": [[6.637, 5.787, 14.345], [4.583, 10.281, 6.311], [4.537, 6.205, 10.766], [0.283, 8.968, 10.128], [8.798, 6.359, 12.334], [8.351, 3.886, 10.244], [7.96, 3.932, 8.697], [3.571, 0.845, 5.554], [2.392, 4.998, 7.816], [2.445, 3.698, 13.08], [5.763, 6.899, 9.846], [1.162, 6.884, 13.035], [2.43, 1.911, 6.07], [3.382, 0.548, 11.476], [4.144, 3.235, 10.514], [2.955, 0.589, 9.905], [4.439, 0.126, 7.914], [1.657, 4.09, 11.765], [9.932, 1.533, 7.57], [9.178, 3.474, 11.562], [8.559, 0.528, 11.524], [4.462, 6.838, 12.19], [4.771, 2.489, 9.092], [0.747, 9.595, 11.58], [4.968, 4.586, 10.793], [3.667, 1.329, 8.716], [3.206, 6.426, 9.848], [2.744, 3.464, 5.642], [8.448, 7.494, 6.868], [7.318, 6.647, 12.941], [1.819, 0.291, 12.001], [3.612, 7.319, 6.598], [1.264, 5.685, 11.944], [7.721, 10.218, 6.13], [0.664, 5.128, 5.95], [2.115, 6.365, 8.647], [6.062, 6.389, 8.337], [9.885, 10.275, 12.199], [2.249, 4.91, 6.191], [8.604, 1.15, 8.423], [9.87, 1.815, 5.966], [2.577, 3.702, 10.446], [9.077, 6.983, 10.823], [8.947, 4.747, 12.526], [9.361, 3.34, 5.628], [0.924, 1.578, 5.501], [7.606, 2.42, 8.238], [9.434, 7.773, 8.146], [8.337, 8.736, 5.828], [10.08, 7.562, 9.63], [4.711, 6.505, 7.477], [4.364, 9.868, 11.784], [7.852, 10.403, 7.742], [7.238, 10.218, 11.754], [9.651, 4.77, 6.372], [9.295, 4.494, 7.945], [0.672, 6.418, 9.331], [6.132, 10.405, 5.785], [3.072, 6.178, 5.542], [8.543, 2.084, 12.139], [4.128, 8.732, 6.012], [7.008, 7.414, 7.562], [8.808, 6.131, 6.038], [6.715, 4.896, 8.326], [2.352, 7.602, 7.608], [1.364, 8.344, 12.366], [8.712, 0.802, 5.386], [7.917, 5.876, 15.325], [2.51, 1.845, 7.698], [8.945, 0.797, 9.945], [9.976, 6.994, 13.324], [0.268, 3.282, 11.426], [8.173, 1.699, 23.452], [2.672, 6.828, 19.364], [9.433, 7.249, 15.552], [2.619, 6.614, 17.204], [9.343, 1.71, 19.771], [8.142, 3.45, 21.498], [2.464, 3.731, 18.414], [4.464, 8.7, 19.837], [0.488, 8.685, 23.526], [1.801, 8.647, 19.42], [10.02, 7.115, 17.422], [0.078, 5.623, 15.512], [4.297, 5.188, 21.982], [8.176, 8.692, 23.462], [8.14, 10.439, 21.506], [5.88, 0.397, 14.712], [5.417, 3.441, 21.686], [2.927, 1.692, 23.464], [8.145, 6.95, 21.496], [4.301, 1.495, 19.872], [0.172, 6.944, 21.696], [0.824, 5.096, 17.291], [0.95, 5.976, 19.232], [8.957, 5.22, 19.918], [2.928, 8.683, 23.452], [6.886, 6.941, 23.078], [1.805, 3.796, 16.002], [9.553, 5.196, 21.983], [5.901, 10.312, 17.273], [0.587, 8.747, 15.413], [6.881, 3.445, 23.078], [2.893, 6.921, 21.504], [9.37, 7.096, 19.25], [3.07, 10.164, 19.35], [9.553, 8.691, 21.995], [2.887, 10.444, 21.507], [2.888, 3.432, 21.498], [2.926, 5.179, 23.458], [9.553, 1.693, 21.99], [0.486, 1.694, 23.52], [0.483, 5.193, 23.516], [6.884, 10.443, 23.086], [4.337, 0.309, 16.033], [8.103, 8.832, 15.114], [0.165, 3.443, 21.7], [1.637, 10.439, 23.096], [5.737, 8.689, 23.51], [0.166, 10.44, 21.712], [4.355, 3.289, 19.024], [2.418, 8.201, 15.959], [5.732, 5.192, 23.507], [3.815, 9.111, 14.903], [8.173, 5.2, 23.449], [8.426, 3.47, 19.223], [2.045, 2.165, 17.145], [9.572, 9.002, 19.838], [9.728, 3.89, 17.729], [1.636, 6.935, 23.089], [-0.268, 0.245, 18.764], [1.625, 1.016, 18.997], [4.296, 1.693, 21.988], [7.55, 7.542, 18.705], [5.734, 1.698, 23.511], [6.485, 3.586, 18.785], [2.548, 1.161, 15.375], [4.304, 8.687, 21.985], [7.547, 0.008, 15.945], [5.412, 10.442, 21.702], [4.133, 2.086, 17.252], [1.637, 3.439, 23.087], [5.418, 6.937, 21.687], [4.19, 5.299, 19.783], [6.324, 5.988, 19.584], [8.955, 3.78, 15.507], [3.611, 4.814, 14.659], [5.588, 8.679, 13.398], [4.176, 2.016, 11.646], [8.516, 10.42, 17.741], [0.302, 1.031, 16.921], [8.681, 1.359, 15.057], [2.191, 6.774, 14.263], [0.329, 0.536, 14.708], [6.506, 2.156, 13.417], [6.038, 4.311, 14.094], [5.893, 9.466, 10.034], [5.383, 6.688, 14.808], [3.096, 9.665, 17.306], [6.835, 9.579, 19.314]]}, "run_times": ["melt and quench of 2 cells with the learned potential PET-MAD, 64 runs (160 atoms): 2,275 to 6,032 s each on 4 vCPUs (AMD EPYC, Intel Xeon).", "r²SCAN relaxation, 125 runs (160 atoms): 146 to 963 s each on 16 vCPUs (AMD EPYC, Intel Xeon).", "HSE06 single point, 4 runs (160 atoms): 442 to 851 s each on 16 vCPUs (AMD EPYC, Intel Xeon)."]}